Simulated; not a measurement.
{"formula": "Ag2CuGeS4", "space_group": "I-4", "property": "electric field gradients and quadrupole couplings", "method": {"name": "r²SCAN", "program": "dft", "known_error": "In our tests on 74 crystals, 83 quadrupole couplings of various elements lay typically 10% from the measured ones, and within 25% four times in five, though small ones can be far off."}, "notes": ["The gradients are for atoms at rest. Vzz is the tensor's principal value of largest size. A coupling is the size of eQVzz/h, for the isotope's tabulated quadrupole moment Q (Stone, IAEA, INDC(NDS)-0833, 2021). A site's number counts its element's sites in the structure's order."], "caution": "Some of these results are doubtful; see the notes after them.", "values": {"sites": {"Ag1": {"Vzz_1e21_V_per_m2": 1.42, "asymmetry": 0.0}, "Ag2": {"Vzz_1e21_V_per_m2": 5.36, "asymmetry": 0.0}, "Cu": {"Vzz_1e21_V_per_m2": -0.73, "asymmetry": 0.0, "Vzz_axis": "along c", "isotope": "63Cu", "quadrupole_coupling_size_MHz": 3.89, "highest_NQR_line_MHz": 1.94}, "Ge": {"Vzz_1e21_V_per_m2": -0.19, "asymmetry": 0.0, "isotope": "73Ge", "quadrupole_coupling_size_MHz": 0.913, "highest_NQR_line_MHz": 0.152}, "S": {"Vzz_1e21_V_per_m2": 12.2, "asymmetry": 0.1, "isotope": "33S", "quadrupole_coupling_size_MHz": 20.4, "highest_NQR_line_MHz": 10.2}}}, "structure": {"cell": {"a": 5.63, "c": 10.469}, "sites": [["Ag", "2a", 0, 0, 0], ["Ag", "2c", 0, 0.5, 0.25], ["Cu", "2b", 0, 0, 0.5], ["Ge", "2d", 0, 0.5, 0.75], ["S", "8g", 0.2098, 0.2539, 0.6252]], "relaxed_in": "r²SCAN", "starting_structure": "a calculated one from the Alexandria database"}, "ground_state": {"method": "r²SCAN", "program": "dft", "energy_above_hull_meV_per_atom": 18, "magnetic_order": "none", "kind_of_order_is_decided_in_this_method": false}, "notes_on_the_results": {"notes": ["By Löwdin's projections, Cu's d orbitals hold 9.66 electrons, and dxy + dx²−y² − (dxz + dyz)/2 − dz² is 0.00, with z along the axis of Vzz. These counts move charge from anions to cations, so they compare only between sites with like neighbours, and to about 0.03 electron. A positive imbalance makes Vzz more positive, but uneven p orbitals, which aren't counted, often outweigh it.", "At Ag1, Ag2, Ge and S, a coarser mesh of k-points may change the gradient by up to a quarter, or by 0.04 × 10²¹ V/m² where it is small.", "The remaining notes are on the crystal's structure and ground state.", "The magnetic order is undecided, since the lowest states are too close to rank with confidence."]}, "run_times": {"this_property": ["r²SCAN single point with electric field gradients, 2 runs (8 atoms): 16 s (1,152 k-points) and 40 s (15×15×15 k-mesh) on 16 vCPUs (AMD EPYC).", "r²SCAN single point (8 atoms, 600 k-points): 35 s on 4 vCPUs (AMD EPYC).", "Together these used 17 vCPU-minutes."]}}